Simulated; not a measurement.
{"formula": "TiO2", "space_group": "P4_2/mnm", "property": "a dopant's or impurity's charge states, levels and formation energy", "of": {"defect": "interstitial Au"}, "series": ["Guests between the atoms in TiO2 (P4_2/mnm)", "Au between the atoms in different crystals"], "results": {"r²SCAN": {"method": {"name": "r²SCAN supercell at one k-point, searched from several starting structures in PBEsol, corrected for its size, and set against HSE06's band edges, with the energies of the states that are stable or nearly so from a larger supercell of 192 atoms", "program": "VASP 6.6.1 for the supercells and the alignment of the band edges, and our DFT code for the host's permittivities, gap in HSE06 and competing phases, with our own scripts for the search, the relaxations and the size correction", "known_error": "As it's run here, against 10 measured levels of interstitials (all in Si or Ge), this method was 0.08 eV off on average, or 7% of the gap (18% at worst), where guessing mid-gap is 27% off. Any that it didn't find in the gap (2) count as at its edge. That passed our mark. As it's run here, against 33 measured levels of 4d and 5d metals on a site (21 in Si or Ge), this method was 0.18 eV off on average, or 14% of the gap (35% at worst), and mostly too high, where guessing mid-gap is 26% off. Any that it didn't find in the gap (5) count as at its edge. That passed our mark. The tests of the method as it's run here weren't blind: the calculation, and our rules for which values count, were refined after results on those cases had been seen, though nothing was fitted to them. Formation energies were checked only for 8 interstitial 3d metals in Si, and were 0.43 eV (16%) from measured ones on average, and mostly too low.", "formation_energies": "They are VASP's, all lowered by 0.36 eV, which is our DFT code's difference from it on single points at a charge of +3, each with its own elements. That is because VASP's PAW files here are lighter. At a charge of +5 the shifted energy still lies about 0.17 eV above our DFT code's. The codes' difference can change with the guest's valence and bonds, so at another charge most of that shift may not apply."}, "values": {"host_band_gap_in_HSE06_eV": 3.38, "stable_charges": [5, 3, 1], "further_charges_may_be_stable": true, "transition_levels": [{"charges": "+5/+3", "above_valence_band_eV": 1.26, "below_conduction_band_eV": 2.12}, {"charges": "+3/+1", "above_valence_band_eV": 1.87, "below_conduction_band_eV": 1.51}], "formation_energy_with_fermi_level_at_valence_band_top_eV": {"+5": -3.46, "+4": -2.13, "+3": -0.94, "+2": 1.09, "+1": 2.8}, "formation_energy_with_fermi_level_in_mid_gap_eV": 4.13, "growth_for_these_energies": {"favours_the_defect": "most", "chemical_potentials_from_elements_at_0_K_eV": {"Au": 0.0}, "in_equilibrium_with": ["elemental Au"]}, "capture_of_a_carrier": {"charge_before": 1, "captures": "hole", "zero_phonon_line_eV": 1.71, "relaxation_energy_eV": 1.15, "mean_phonon_energy_meV": null, "huang_rhys_factor": null, "classical_barrier_to_nonradiative_capture_eV": null, "emission_peak_if_radiative_eV": null, "emission_width_at_300_K_eV": null}}, "bader_charges": {"method": "Bader's partition of r²SCAN's density in our DFT code, on VASP's structures and spins, in units of e. They are usually much smaller than formal charges.", "by_the_cell's_charge": {"+5": {"guest": 1.62, "nearest_neighbours": [{"element": "O", "count": 6, "mean_charge": -1.04, "in_the_perfect_crystal": -1.19}]}, "+3": {"guest": 1.12, "nearest_neighbours": [{"element": "O", "count": 4, "mean_charge": -1.09, "in_the_perfect_crystal": -1.19}]}, "+1": {"guest": 0.59, "nearest_neighbours": [{"element": "O", "count": 3, "mean_charge": -1.05, "in_the_perfect_crystal": -1.19}]}}}, "second_code": {"method": "Our DFT code repeated the stable states in r²SCAN as single points on VASP's structures and spins, with its own PAW files and its own energies of the elements. It then searched each for a lower electronic state, with the spin free and the atoms held. The structures, the band edges, any change in a larger supercell and any hydrogen-like estimate are taken from the first calculation, so those aren't checked.", "levels_above_valence_band": {"(+5/+3)": {"VASP_eV": 1.26, "dft_eV": 1.34, "difference_as_percent_of_the_gap": 2.5}, "(+3/+1)": {"VASP_eV": 1.87, "dft_eV": 1.91, "difference_as_percent_of_the_gap": 1.1}}, "formation_energy_from_the_elements_in_mid_gap": {"VASP_eV": 4.5, "dft_eV": 4.13, "difference_as_percent": -8.1}, "search_by_charge": {"+5": "It found no state more than 0.05 eV lower.", "+3": "It found no state more than 0.05 eV lower.", "+1": "It found no state more than 0.05 eV lower."}}, "g0w0": {"method": "Our DFT code ran G₀W₀ from r²SCAN, without spin–orbit coupling, on the host's own cell, with a k-mesh of 5×3×3, and on the defect's closed shells, with the supercell's 78 sites and one k-point. A closed shell's quasiparticle gives the level with the atoms held, and our own code corrects that for the cell's size, taking its charge as a point. VASP's energy of the relaxation that follows is added where an electron leaves, and subtracted where one arrives. A level that takes several electrons at once is the mean of its steps. These levels weren't converged in the cell's size or checked against measurements, and a d or f level can depend strongly on the functional from which G₀W₀ starts.", "host's_gap_eV": 3.14, "levels": {"(+5/+3)": {"r²SCAN's_level_as_percent_of_HSE06's_gap": 37, "G₀W₀'s_level_above_its_valence_band_eV": 0.94, "as_percent_of_its_gap": 30, "steps": [{"from_charge": 5, "to_charge": 4, "G₀W₀'s_level_with_the_atoms_held_eV": 2.1, "r²SCAN's_relaxation_energy_eV": 0.96, "change_in_a_larger_supercell_eV": -0.08}, {"from_charge": 3, "to_charge": 4, "G₀W₀'s_level_with_the_atoms_held_eV": -0.06, "r²SCAN's_relaxation_energy_eV": 0.89, "change_in_a_larger_supercell_eV": -0.02}]}, "(+3/+1)": {"r²SCAN's_level_as_percent_of_HSE06's_gap": 55, "G₀W₀'s_level_above_its_valence_band_eV": 1.66, "as_percent_of_its_gap": 53, "steps": [{"from_charge": 3, "to_charge": 2, "G₀W₀'s_level_with_the_atoms_held_eV": 2.97, "r²SCAN's_relaxation_energy_eV": 0.99, "change_in_a_larger_supercell_eV": -0.04}, {"from_charge": 1, "to_charge": 2, "G₀W₀'s_level_with_the_atoms_held_eV": 0.26, "r²SCAN's_relaxation_energy_eV": 1.15, "change_in_a_larger_supercell_eV": -0.01}]}}}}, "HSE06": {"method": {"name": "HSE06 supercell at one k-point, with the atoms relaxed from where r²SCAN left them after a search in PBEsol, and corrected for its size, with r²SCAN's changes of energy in a larger supercell of 192 atoms", "program": "Our DFT code, after the semilocal runs in VASP 6.6.1, with our own scripts for the search, the relaxations and the size correction", "known_error": "As it's run here, against 9 measured levels of interstitials (all in Si or Ge), this method was 0.13 eV off on average, or 12% of the gap (28% at worst), where guessing mid-gap is 26% off. Any that it didn't find in the gap (2) count as at its edge. That missed our pass mark, since it lacked over a fifth of the levels. It gave no value for 1 more. As it's run here, against 33 measured levels of 4d and 5d metals on a site (21 in Si or Ge), this method was 0.12 eV off on average, or 10% of the gap (32% at worst), and mostly too high, where guessing mid-gap is 26% off. Any that it didn't find in the gap (6) count as at its edge. That passed our mark. The tests of the method as it's run here weren't blind: the calculation, and our rules for which values count, were refined after results on those cases had been seen, though nothing was fitted to them."}, "values": {"host_band_gap_eV": 3.42, "stable_charges": null, "transition_levels": [{"charges": "+5/+3", "above_valence_band_eV": 1.33, "below_conduction_band_eV": 2.09}, {"charges": "+3/+1", "above_valence_band_eV": 2.01, "below_conduction_band_eV": 1.41}, {"charges": "+1/0", "above_valence_band_eV": null, "below_conduction_band_eV": null}]}}, "DD-RSH-CAM": {"method": {"name": "DD-RSH-CAM supercell at one k-point, with the atoms relaxed from where r²SCAN left them after a search in PBEsol, and corrected for its size, with r²SCAN's changes of energy in a larger supercell of 192 atoms", "program": "Our DFT code, after the semilocal runs in VASP 6.6.1, with our own scripts for the search, the relaxations and the size correction", "known_error": "As it's run here, against 9 measured levels of interstitials (all in Si or Ge), this method was 0.23 eV off on average, or 20% of the gap (54% at worst), and mostly too high, where guessing mid-gap is 26% off. Any that it didn't find in the gap (2) count as at its edge. That missed our pass mark, since it lacked over a fifth of the levels. It gave no value for 1 more. As it's run here, against 31 measured levels of 4d and 5d metals on a site (21 in Si or Ge), this method was 0.17 eV off on average, or 13% of the gap (32% at worst), and mostly too high, where guessing mid-gap is 25% off. Any that it didn't find in the gap (6) count as at its edge. That passed our mark. It gave no value for 2 more. The tests of the method as it's run here weren't blind: the calculation, and our rules for which values count, were refined after results on those cases had been seen, though nothing was fitted to them."}, "values": {"host_band_gap_eV": 4.12, "stable_charges": null, "transition_levels": [{"charges": "+5/+3", "above_valence_band_eV": 1.57, "below_conduction_band_eV": 2.54}, {"charges": "+3/+2", "above_valence_band_eV": 2.21, "below_conduction_band_eV": 1.91}, {"charges": "+2/+1", "above_valence_band_eV": 2.26, "below_conduction_band_eV": 1.86}, {"charges": "+1/0", "above_valence_band_eV": null, "below_conduction_band_eV": null}], "capture_of_a_carrier": {"charge_before": 2, "captures": "hole", "zero_phonon_line_eV": 2.21, "relaxation_energy_eV": 1.4, "mean_phonon_energy_meV": null, "huang_rhys_factor": null, "classical_barrier_to_nonradiative_capture_eV": null, "emission_peak_if_radiative_eV": 0.81, "emission_width_at_300_K_eV": null}}}}, "agreement": "This defect has no settled list of stable charges in HSE06 or DD-RSH-CAM, so the functionals aren't compared on those, or on whether it has donor or acceptor levels. Of the levels that can be compared, (+3/+1) differs most: r²SCAN and HSE06 put it 55% and 59% of the way up their gaps, and differ by 4% of the gap. Levels that aren't settled in HSE06 and DD-RSH-CAM are left out of this comparison, and may differ more. These results aren't independent: the hybrids start from r²SCAN's structures and spins, or from each other's, and try no other charge, and r²SCAN takes HSE06's band edges.", "formation_energy_from_the_elements_in_mid_gap": {"about": "The guest comes from its element at 0 K, and any atom that it replaces returns to its own, so no compound limits their chemical potentials. The Fermi level is in the middle of HSE06's gap, and each method has its own lowest charge there. The elements have r²SCAN's structures and magnetic orders in each method, but for weak moments and moves worth under 0.05 eV, and any change that r²SCAN found in a larger supercell is added in each. Unless it's noted otherwise, the r²SCAN and rev-vdW-DF2 values are VASP's, shifted by our DFT code's difference from it on single points in r²SCAN. The HSE06 value comes from the same code and supercells as its levels, with no dispersion forces. The rev-vdW-DF2 value comes from single points in VASP on r²SCAN's structures and spins, at each charge within 0.5 eV of the lowest in r²SCAN. HSE06's and rev-vdW-DF2's formation energies haven't been checked against measurements. The shift of VASP's values is 0.36 eV downwards.", "r²SCAN": {"program": "VASP, shifted towards our DFT code", "charge": 3, "energy_eV": 4.13}, "HSE06": {"no_value": "It isn't settled in this method."}, "rev-vdW-DF2": {"program": "VASP, shifted towards our DFT code", "charge": 3, "energy_eV": 4.13}, "agreement": {"on_the_sign": "they agree", "spread_eV": 0.0, "spread_as_percent_of_the_mean_size": 0}}, "explaining_quantities": {"about": "These are for the first supercell, and the charges that came out stable, except those whose energy is only an estimate. Each functional relaxes from the last one's structure, and stops once it's predicted to gain under 8 meV more (16 in r²SCAN, after its first step), so distances may be a few hundredths of an Å off its own minimum, or still the last one's. One k-point can split bonds that should be equal, by as much as 6% for a soft centre in a narrow gap, and so a splitting of that size doesn't show a real distortion. A guest's move off its site may be false too. Orbitals are Kohn–Sham ones at the supercell's one k-point, which misses the band edges, and count from that functional's own valence-band top with no correction for the cell's charge, so they aren't transition levels. The nearest atoms needn't all be bonded.", "host_band_edges_on_r²SCAN's_structure_with_the_mean_potentials_aligned": {"r²SCAN": {"valence_band_top_eV": 0.0, "conduction_band_bottom_eV": 2.19}, "HSE06": {"valence_band_top_eV": -0.63, "conduction_band_bottom_eV": 2.75}}, "r²SCAN": {"moments_and_shares": "within VASP's atomic spheres", "by_charge": {"+5": {"nearest_atoms_Å": {"O": [1.95, 1.95, 2.01, 2.01, 2.01, 2.02]}, "largest_move_of_a_host_atom_Å": 0.46, "the_cell's_moment_μB": 0, "highest_filled_orbital": {"eV": -0.25, "percent_on_the_guest": 1}, "lowest_empty_orbital": {"eV": 1.27, "percent_on_the_guest": 38}}, "+3": {"nearest_atoms_Å": {"O": [1.95, 1.95, 2.03, 2.04]}, "largest_move_of_a_host_atom_Å": 0.42, "the_cell's_moment_μB": 0, "highest_filled_orbital": {"eV": 0.13, "percent_on_the_guest": 32}, "lowest_empty_orbital": {"eV": 2.13, "percent_on_the_guest": 32}}, "+1": {"nearest_atoms_Å": {"O": [1.98, 1.98, 2.29, 2.66]}, "largest_move_of_a_host_atom_Å": 1.87, "the_cell's_moment_μB": 0, "highest_filled_orbital": {"eV": 0.39, "percent_on_the_guest": 41}, "lowest_empty_orbital": {"eV": 2.44, "percent_on_the_guest": 1}}}}, "HSE06": {"moments_and_shares": "Hirshfeld's and Voronoi's, in our DFT code", "by_charge": {"+5": {"is_settled": false, "nearest_atoms_Å": {"O": [1.93, 1.93, 1.98, 1.98, 1.98, 1.99]}, "largest_move_of_a_host_atom_Å": 0.45, "the_cell's_moment_μB": 0, "highest_filled_orbital": {"eV": -0.25, "percent_on_the_guest": 0}, "lowest_empty_orbital": {"eV": 2.77, "percent_on_the_guest": 32}}, "+3": {"is_settled": false, "nearest_atoms_Å": {"O": [1.93, 1.93, 2.0, 2.0]}, "largest_move_of_a_host_atom_Å": 0.44, "the_cell's_moment_μB": 0, "highest_filled_orbital": {"eV": 0.21, "percent_on_the_guest": 28}, "lowest_empty_orbital": {"eV": 3.6, "percent_on_the_guest": 14}}, "+1": {"is_settled": false, "nearest_atoms_Å": {"O": [1.97, 1.99, 2.31, 2.66]}, "largest_move_of_a_host_atom_Å": 1.86, "the_cell's_moment_μB": 0, "highest_filled_orbital": {"eV": 0.58, "percent_on_the_guest": 39}, "lowest_empty_orbital": {"eV": 3.67, "percent_on_the_guest": 0}}}}, "DD-RSH-CAM": {"moments_and_shares": "Hirshfeld's and Voronoi's, in our DFT code", "by_charge": {"+5": {"is_settled": false, "nearest_atoms_Å": {"O": [1.92, 1.92, 1.98, 1.98, 1.98, 1.99]}, "largest_move_of_a_host_atom_Å": 0.45, "the_cell's_moment_μB": 0, "highest_filled_orbital": {"eV": -0.27, "percent_on_the_guest": 0}, "lowest_empty_orbital": {"eV": 3.28, "percent_on_the_guest": 32}}, "+3": {"is_settled": false, "nearest_atoms_Å": {"O": [1.93, 1.93, 2.01, 2.01]}, "largest_move_of_a_host_atom_Å": 0.42, "the_cell's_moment_μB": 0, "highest_filled_orbital": {"eV": 0.17, "percent_on_the_guest": 26}, "lowest_empty_orbital": {"eV": 4.12, "percent_on_the_guest": 24}}, "+2": {"is_settled": false, "nearest_atoms_Å": {"O": [1.99, 1.99, 2.12, 2.45]}, "largest_move_of_a_host_atom_Å": 1.93, "the_cell's_moment_μB": 1, "moment_on_the_guest_μB": 0.55, "highest_filled_orbital": {"eV": 0.72, "percent_on_the_guest": 37}, "lowest_empty_orbital": {"eV": 3.34, "percent_on_the_guest": 45}}, "+1": {"is_settled": false, "nearest_atoms_Å": {"O": [1.99, 2.0, 2.31, 2.64]}, "largest_move_of_a_host_atom_Å": 1.85, "the_cell's_moment_μB": 0, "highest_filled_orbital": {"eV": 0.69, "percent_on_the_guest": 42}, "lowest_empty_orbital": {"eV": 4.36, "percent_on_the_guest": 0}}}}}, "structure": {"host": {"relaxed_in": "r²SCAN", "relaxed_by": "our DFT code", "cell": {"a": 4.596, "c": 2.953}, "sites": [["Ti", "2a", 0, 0, 0], ["O", "4f", 0.3046, 0.3046, 0]], "starting_structure": "a measured one from the Crystallography Open Database"}, "defect_in_r²SCAN": {"supercell_vectors_Å": [[9.193, 0.0, -2.953], [0.0, 4.596, -8.859], [4.596, 9.193, 0.0]], "the_16_nearest_atoms_from_the_guest_by_charge_Å": {"+5": [["O", -1.1, -1.6, 0.0], ["O", 1.11, 1.6, -0.01], ["O", -1.29, 0.81, -1.31], ["O", 1.3, -0.81, 1.3], ["O", -1.3, 0.81, 1.31], ["O", 1.3, -0.81, -1.31], ["Ti", -2.75, -0.03, 0.0], ["Ti", 2.76, 0.03, -0.02], ["Ti", -0.01, 2.51, -1.54], ["Ti", 0.01, -2.52, 1.53], ["Ti", 0.01, 2.52, 1.54], ["Ti", -0.01, -2.52, -1.55], ["O", 0.94, -3.19, -0.01], ["O", -0.93, 3.19, 0.0], ["O", 0.89, 1.42, 2.9], ["O", -0.88, -1.42, -2.91]], "+3": [["O", 1.1, 1.61, 0.01], ["O", -1.1, -1.61, -0.01], ["O", 1.33, -0.84, 1.29], ["O", -1.33, 0.84, -1.3], ["O", 1.58, -1.03, -1.55], ["O", -1.58, 1.04, 1.55], ["Ti", 2.71, 0.02, -0.03], ["Ti", -2.71, -0.02, 0.03], ["Ti", 0.05, -2.45, -1.54], ["Ti", -0.07, 2.46, 1.54], ["Ti", -0.02, -2.49, 1.54], ["Ti", 0.02, 2.49, -1.53], ["O", 0.92, -3.19, 0.01], ["O", 0.85, 1.39, 2.9], ["O", -0.85, -1.39, -2.91], ["O", -0.93, 3.2, -0.01]], "+1": [["O", 1.87, 0.28, -0.59], ["O", -1.35, -0.26, 1.43], ["O", -0.87, 0.02, -2.11], ["O", 0.97, -2.21, 1.12], ["Ti", 0.06, -1.01, 2.47], ["O", -1.41, 2.23, -0.42], ["Ti", 2.32, 1.17, 1.03], ["O", -1.55, -2.37, -0.43], ["Ti", -2.36, 1.3, 1.03], ["Ti", 0.18, -2.88, -0.43], ["O", 0.95, 2.59, 1.0], ["O", 1.49, 0.32, 2.56], ["O", 0.95, -2.09, -1.91], ["O", -3.11, 0.37, -0.49], ["Ti", -2.28, 1.28, -1.97], ["O", 0.93, 2.62, -1.92]]}}}, "notes": {"on all the methods": ["Charges from +5 to +1 were calculated, in a supercell of 78 atoms whose images lie 9.7 Å apart. There, at one mean-value k-point, away from Γ, VASP relaxed 91 defect structures with PBEsol, and then, with r²SCAN, the best at each charge that the defect held. A relaxation stops, often at its first step in the second functional, once it is predicted to gain under 4 meV more in the first or 8 meV in the second (16 after its first step), and that gain is counted. One that runs out of steps may have up to 50 meV left. The size correction (after Kumagai and Oba) uses a static permittivity of over 200. Of the structures in PBEsol, 60 began from random places, at charges of +5, +4, +3, +2 and +1. Where PBEsol left other forms near the best there, the lowest few were relaxed in r²SCAN too. Last, four in PBEsol began from the best structure of a nearby charge. That stage, with its finds carried to nearby charges, lowered the first supercell's own state by 0.17 eV at +5, 0.09 eV at +4 and 0.10 eV at +3.", "No charge more positive than +5 was calculated, though it may reach one, so a level may be missing, and the formation energy too high.", "Only its likeliest places and some random ones were calculated, so a lower one may have been missed.", "A guest that takes a host atom's site, and leaves that atom between the others, can count as this defect too, but the search often misses such forms. The values aren't compared with those of the two as separate defects, which may cost less.", "Only the nearest neighbours are listed, so longer bonds may be left out.", "Every value leaves out spin–orbit coupling, which in r²SCAN hardly changes the host's gap. It is strong in the 5d shell of Au, so any level or spin that involves that shell is less sure.", "The host was relaxed with its symmetry kept. On a coarser k-mesh that both codes took, VASP's gap with the supercell's PAW files differs from our DFT code's in HSE06 by −0.077 eV (−2.3%), and in DD-RSH-CAM by −0.083 eV (−2.1%). The conduction-band bottom is set by our DFT code's gap, so depths below it from VASP's cells would change by as much against VASP's own.", "DD-RSH-CAM's share of exact exchange comes from the electronic permittivity in r²SCAN, and wasn't made self-consistent. Fitted to the screening in the random-phase approximation on r²SCAN's bands, its inverse range is 1.44 Å⁻¹.", "The search can still miss a lower structure. In 91 settled defects of a random sample, twelve further random starting structures at each charge that they held lowered the least energy at some Fermi level by over 0.1 eV in 11, in r²SCAN's first supercell. The median of those falls was 0.4 eV (17% of the gap), and the largest 1.9 eV. Counting unstable charges too, 27 of 424 states fell by over 0.1 eV. This record's values include no such further random structures.", "At a charge of +5, +4 and +3, the stage with random starts replaced the search's earlier state, for a gain of under 0.5 eV. That earlier state didn't go on to any larger supercell or hybrid, where it could be the lower. ", "To scale any error here, 0.1 eV is 3% of this crystal's gap in HSE06. The tests and other runs of ours that the methods' notes cite mostly used earlier builds of the programs."], "on r²SCAN": ["Aligned by the mean electrostatic potential, HSE06's valence-band top lies 0.63 eV below r²SCAN's, and its conduction-band bottom 0.56 eV above r²SCAN's, whose gap is 2.19 eV with the supercell's settings. Unless it is said below, a deep level stays put while those edges move, so its depth changes by that edge's shift.", "With r²SCAN, VASP also relaxed the states that are stable or nearly so in a larger supercell, of 192 atoms whose images lie 13.0 Å apart, and corrected them likewise. That changed their energies by +0.19 eV at +5, +0.11 eV at +4, +0.09 eV at +3, +0.05 eV at +2 and +0.03 eV at +1. The results include those changes, while the structures and the relaxation that follows a capture are the first cell's. Any other charge takes the change of the nearest one that was repeated. Counting from the valence-band top, the first cell alone gave (+5/+3) at 1.31 eV; (+3/+1) at 1.90 eV; (+1/0) not settled.", "The level (+5/+3) takes more than one electron at once, but there the charge +4 lies 0.07 eV higher, so near that a negative U isn't shown. The level (+3/+1) takes more than one electron at once (negative U), and there the charge +2 lies 0.16 eV higher. It isn't known whether the defect can turn negative.", "At a charge of +3, it has 4 O at 1.95 to 2.04 Å. At a charge of +1, it has 3 O at 1.98 to 2.29 Å, and one Ti atom has moved 1.9 Å away from it. At a charge of +5, it has 6 O at 1.95 to 2.02 Å.", "At a charge of +1 the defect can capture a hole from the valence-band top, which frees 1.71 eV. The atoms then move, by 9.9 amu^½ Å in mass-weighted distance, and give 1.15 eV to phonons, so the emission peaks at 0.56 eV. Of that relaxation, 0.27 eV is the correction for the cell's size, mostly for the ions' polarisation beyond it. The motion and its forces are only those within the cell. Any error in HSE06's gap passes into these energies. So this capture's relaxation probably includes a step from one well to another, which one pair of parabolas doesn't describe, and no phonon energy, Huang–Rhys factor, barrier or width is given. This capture is at the level (+2/+1), 1.71 eV above the valence-band top and 1.67 eV below the conduction-band bottom. That isn't among the levels above, since the state at a charge of +2 misses being stable by 0.16 eV where it comes nearest. In that state, with one unpaired electron and 50% of the atoms' spin on one Au, it has 4 O at 1.99 to 2.38 Å, and one Ti atom has moved 1.9 Å away from it. With the atoms held, the captured hole's level lies near its band as the supercell's own run has that, which needn't be at the edge from which these energies count. So it may be mixed with that band's states, which would weaken the forces, and the phonons' energy, the Huang–Rhys factor and any emission's width aren't settled. This isn't the light of a transition within Au's own d or f shells, which wasn't calculated. By these energies so much of what the capture frees goes to phonons that it would hardly give light, so its peak is only for information. In our tests of an earlier version of this method in GaN, emission peaks were 0.15 to 0.9 eV too low, or 4 to 26% of its gap.", "Where Au has a partly filled d or f shell, its levels are less sure, since r²SCAN misplaces such a shell. At a charge of +5 the correction for the cell's size is 1.6 eV. It takes the charge as a point, and hasn't been tested here at so high a charge, so what rests on that state is less sure than usual.", "These further numbers aren't settled. With a calculated band mass of 0.9 free-electron masses, a hydrogen-like model would bind the electron at a charge of 0 by under 0.01 eV.", "No charge more negative than +1 was calculated. The defect may rearrange again to take more carriers, so which of those are stable isn't known.", "These numbers aren't settled, and are only for information. With the Fermi level at the valence-band top, the formation energy came out at 6.18 eV or less at a charge of 0. A bound isn't a run's energy, but that of the next charge with a weakly bound carrier added.", "With the Fermi level less than 0.69 eV above the valence-band top its energy is below zero, so it would form until it had pushed the Fermi level back.", "The size correction reaches 1.6 eV in the first supercell, so the energy at a charge of +5 is less sure. In such a compound of Ti, HSE06's gap may be too wide as well as too narrow, and the levels' depths err with it. The edges' error also passes into the formation energies of charged states, and of those with a shallow or localised carrier.", "The chemical potentials rest on energies at 0 K in r²SCAN, by our DFT code, of the elements, the host and any competing phases, each relaxed within its symmetry and searched for lower magnetic states in small cells. Those phases were picked from lists of known and predicted crystals by earlier calculations and learned potentials' estimates, so one may have been missed. Unmeasured cells that seem to be only the host with a little of the guest weren't counted."], "on HSE06": ["Our DFT code then relaxed the perfect cell and five of the defect's structures in HSE06, on the same lattice. The perfect cell's atoms moved by up to 0.02 Å, which gained 0.06 eV, and the defect's structures were given the same moves beforehand. The valence-band top and the gap of 3.42 eV are HSE06's by our DFT code for the crystal's own cell, whose atoms were relaxed likewise, but on a k-mesh and with its symmetry kept. That widened the gap by 0.04 eV.", "The study in r²SCAN has these doubts. No charge more negative than +1 was calculated. The defect may rearrange again to take more carriers, so which of those are stable isn't known. The hybrid started only from its structures, so a level beside a charge of 0 isn't settled here either.", "At each structure's end our DFT code searched for a lower electronic state, with the net spin free. The atoms were held in that search, so it can miss a state that is lower only once they have moved. For the states that count it found none more than 0.03 eV lower.", "With r²SCAN, VASP also relaxed the states that are stable or nearly so in a larger supercell, of 192 atoms whose images lie 13.0 Å apart, and corrected them likewise. That changed their energies by +0.19 eV at +5, +0.11 eV at +4, +0.09 eV at +3, +0.05 eV at +2 and +0.03 eV at +1. HSE06 wasn't run in that cell, and its energies at those charges are given the same changes. Any other charge takes the change of the nearest one that was repeated.", "As the Fermi level rises through the gap, the defect's charge seems to go from +5 to +3, then +1, then 0. (+5/+3) lies 1.33 eV above the valence-band top and 2.09 eV below the conduction-band bottom. It takes more than one electron at once (negative U), and there the charge +4 lies 0.17 eV higher. (+3/+1) lies 2.01 eV above the valence-band top and 1.41 eV below the conduction-band bottom. It takes more than one electron at once (negative U), and there the charge +2 lies 0.14 eV higher. (+1/0) isn't settled: at a charge of 0, its electron might trap itself in so polar a crystal, and no distortion that would trap it was calculated. It isn't known whether the defect can turn negative.", "Counting from the valence-band top, the study from r²SCAN's energies, in HSE06's gap of 3.38 eV on r²SCAN's structure, has (+5/+3) at 1.26 eV; (+3/+1) at 1.87 eV; (+1/0) not settled. Not all of that study's levels are settled.", "At a charge of +3, it has 4 O at 1.93 to 2.00 Å. At a charge of +5, it has 6 O at 1.93 to 1.99 Å. At a charge of +1, it has 3 O at 1.97 to 2.31 Å, and one Ti atom has moved 1.9 Å away from it.", "The defect's own relaxation in HSE06 gained 0.15 eV at +5, 0.11 eV at +4, 0.12 eV at +3, 0.11 eV at +2 and 0.11 eV at +1.", "The following capture's numbers are only for information, and aren't settled, since one of its two states isn't counted as stable. At a charge of +1 the defect can capture a hole from the valence-band top, which frees 1.87 eV. The atoms then move, by 9.9 amu^½ Å in mass-weighted distance, and give 1.41 eV to phonons, so the emission peaks at 0.45 eV. Of that relaxation, 0.30 eV is the correction for the cell's size, mostly for the ions' polarisation beyond it. The motion and its forces are only those within the cell. Any error in HSE06's gap passes into these energies. So this capture's relaxation probably includes a step from one well to another, which one pair of parabolas doesn't describe, and no phonon energy, Huang–Rhys factor, barrier or width is given. This capture is at the level (+2/+1), 1.87 eV above the valence-band top and 1.55 eV below the conduction-band bottom. That isn't among the levels above, since the state at a charge of +2 misses being stable by 0.14 eV where it comes nearest. In that state, with one unpaired electron and 53% of the atoms' spin on one Au, it has 4 O at 1.98 to 2.41 Å, and one Ti atom has moved 1.9 Å away from it.", "Where Au has a partly filled d or f shell, its levels are less sure, since its starting structures and spins come from semilocal functionals, and a hybrid too can misplace such a shell. At a charge of +5 the correction for the cell's size is −0.2 eV. It takes the charge as a point, and hasn't been tested here at so high a charge, so what rests on that state is less sure than usual.", "In such a compound of Ti, HSE06's gap may be too wide as well as too narrow, and the levels' depths err with it."], "on DD-RSH-CAM": ["Our DFT code then relaxed the perfect cell and five of the defect's structures in DD-RSH-CAM, on the same lattice. The perfect cell's atoms moved by up to 0.02 Å, which gained 0.12 eV, and the defect's structures were given the same moves beforehand. The valence-band top and the gap of 4.12 eV are DD-RSH-CAM's by our DFT code for the crystal's own cell, whose atoms were relaxed likewise, but on a k-mesh and with its symmetry kept. That widened the gap by 0.07 eV. DD-RSH-CAM's share of exact exchange falls from 100% at short range to 14% at long range, which is the inverse of the crystal's electronic permittivity, and is half way between at 0.3 Å. Where a band edge is made of d levels whose shell isn't full, DD-RSH-CAM's gap can be far too wide: by 1 to 3 eV in the monoxides from MnO to NiO (Liu et al., 2020, J. Phys.: Condens. Matter 32, 015502). In our tests it is 0.7 eV too wide in TiO₂, whose shell is empty, and in LiCoO₂, whose cobalt has no moment, it is 6.5 eV where HSE06 gives 4.2.", "The study in r²SCAN has these doubts. No charge more negative than +1 was calculated. The defect may rearrange again to take more carriers, so which of those are stable isn't known. The hybrid started only from its structures, so a level beside a charge of 0 isn't settled here either.", "At each structure's end our DFT code searched for a lower electronic state, with the net spin free. The atoms were held in that search, so it can miss a state that is lower only once they have moved. For the states that count it found none more than 0.03 eV lower.", "With r²SCAN, VASP also relaxed the states that are stable or nearly so in a larger supercell, of 192 atoms whose images lie 13.0 Å apart, and corrected them likewise. That changed their energies by +0.19 eV at +5, +0.11 eV at +4, +0.09 eV at +3, +0.05 eV at +2 and +0.03 eV at +1. DD-RSH-CAM wasn't run in that cell, and its energies at those charges are given the same changes. Any other charge takes the change of the nearest one that was repeated.", "As the Fermi level rises through the gap, the defect's charge seems to go from +5 to +3, then +2, then +1, then 0. (+5/+3) lies 1.57 eV above the valence-band top and 2.54 eV below the conduction-band bottom. It takes more than one electron at once, but there the charge +4 lies 0.10 eV higher, so near that a negative U isn't shown. (+3/+2) lies 2.21 eV above the valence-band top and 1.91 eV below the conduction-band bottom. (+2/+1) lies 2.26 eV above the valence-band top and 1.86 eV below the conduction-band bottom. (+1/0) isn't settled: at a charge of 0, its electron might trap itself in so polar a crystal, and no distortion that would trap it was calculated. It isn't known whether the defect can turn negative.", "Counting from the valence-band top, the study from r²SCAN's energies, in HSE06's gap of 3.4 eV, has (+5/+3) at 1.26 eV; (+3/+1) at 1.87 eV; (+1/0) not settled. That puts (+5/+3) 2.12 eV and (+3/+1) 1.51 eV below HSE06's conduction-band bottom. Not all of that study's levels are settled.", "At a charge of +3, it has 4 O at 1.93 to 2.01 Å. At a charge of +2, with one unpaired electron and 53% of the atoms' spin on one Au, it has 3 O at 1.99 to 2.12 Å, and one Ti atom has moved 1.9 Å away from it. At a charge of +5, it has 6 O at 1.92 to 1.99 Å. At a charge of +1, it has 3 O at 1.99 to 2.31 Å, and one Ti atom has moved 1.8 Å away from it.", "The defect's own relaxation in DD-RSH-CAM gained 0.21 eV at +5, 0.16 eV at +4, 0.16 eV at +3, 0.17 eV at +2 and 0.23 eV at +1.", "At a charge of +2 the defect can capture a hole from the valence-band top, which frees 2.21 eV. The atoms then move, by 24.6 amu^½ Å in mass-weighted distance, and give 1.40 eV to phonons, so the emission peaks at 0.81 eV. Of that relaxation, 0.25 eV is the correction for the cell's size, mostly for the ions' polarisation beyond it. The motion and its forces are only those within the cell. Any error in DD-RSH-CAM's gap passes into these energies. So this capture's relaxation probably includes a step from one well to another, which one pair of parabolas doesn't describe, and no phonon energy, Huang–Rhys factor, barrier or width is given. This isn't the light of a transition within Au's own d or f shells, which wasn't calculated. This hybrid's light, as it's calculated here, wasn't checked against measurement.", "Where Au has a partly filled d or f shell, its levels are less sure, since its starting structures and spins come from semilocal functionals, and a hybrid too can misplace such a shell. At a charge of +5 the correction for the cell's size is −0.2 eV. It takes the charge as a point, and hasn't been tested here at so high a charge, so what rests on that state is less sure than usual.", "The charge +2 is stable by only 0.02 eV, which is within this method's error, so it may not be stable at all."]}, "run_times": ["HSE06 single point, with a search for lower states, in our DFT code (78 atoms): 280 s on 8 vCPUs (AMD EPYC).", "HSE06 relaxation, with a search for lower states, in our DFT code (78 atoms): 139 s on 8 vCPUs (AMD EPYC).", "HSE06 band edges of the host in our DFT code (6 atoms): 11 s on 16 vCPUs (AMD EPYC).", "HSE06 relaxation of the host's own cell in our DFT code (6 atoms): 34 s on 8 vCPUs (Intel Xeon).", "HSE06 band edges of the host in our DFT code (6 atoms): 11 s on 8 vCPUs (AMD EPYC).", "HSE06 relaxation, with a search for lower states, in our DFT code, 5 runs (79 atoms): 19 to 31 s each on one H200.", "DD-RSH-CAM single point, with a search for lower states, in our DFT code (78 atoms): 417 s on 8 vCPUs (AMD EPYC).", "DD-RSH-CAM relaxation, with a search for lower states, in our DFT code, 2 runs (78 to 79 atoms): 310 to 1,151 s each on 8 vCPUs (AMD EPYC).", "DD-RSH-CAM band edges of the host in our DFT code (6 atoms): 13 s on 16 vCPUs (AMD EPYC).", "DD-RSH-CAM relaxation of the host's own cell in our DFT code (6 atoms): 21 s on 8 vCPUs (AMD EPYC).", "DD-RSH-CAM band edges of the host in our DFT code (6 atoms): 43 s on 8 vCPUs (Intel Xeon).", "DD-RSH-CAM relaxation, with a search for lower states, in our DFT code, 5 runs (79 atoms): 29 to 51 s each on one H200.", "HSE06 single point, with a search for lower states, in our DFT code (79 atoms): 17 s on one H200.", "DD-RSH-CAM single point, with a search for lower states, in our DFT code (79 atoms): 14 s on one H200.", "HSE06 single point of a reference in our DFT code (1 atoms): 15 s on 8 vCPUs (AMD EPYC).", "r²SCAN single point, with a search for lower states, in our DFT code, 4 runs (78 to 79 atoms): 45 to 85 s each on 8 vCPUs (AMD EPYC).", "r²SCAN single point of a reference in our DFT code (1 atoms): 7 s on 8 vCPUs (Intel Xeon).", "G₀W₀ of the host in our DFT code (6 atoms): 21 s on 16 vCPUs (Intel Xeon).", "G₀W₀ of a doped supercell in our DFT code, 3 runs (79 atoms): 63 to 69 s each on 16 vCPUs (Intel Xeon)."]}